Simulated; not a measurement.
{"formula": "CsKPaF6", "space_group": "P-31c", "property": "effective masses", "method": {"name": "r²SCAN without spin–orbit coupling or phonons, as the bare bands' conductivity masses, averaged over each edge's carriers at 300 K", "program": "The DFT code and BoltzTraP2 26.3.1", "known_error": "We have no test on magnets or on bands as narrow as its holes', whose masses depend strongly on the functional, and whose real carriers often hop as small polarons."}, "notes": ["A carrier's mass is the harmonic mean over directions.", "The distance to the next band is the least at one k-point, among the states within 0.1 eV of the edge.", "A density-of-states mass is that of one band with both spins which would hold as many carriers.", "The moments are held in their order, which a real crystal may have lost at 300 K. Another order, even of nearly the same energy, can halve or double a heavy mass.", "Values are capped at 50 mₑ. A heavier mass is only rough, and the interpolation's noise can make it far too light.", "In reality an actinide's 5f bands are much changed by spin–orbit coupling and by correlation, which are left out, so the figures for any edge that is made of them are only a rough guide.", "The remaining notes are on the crystal's structure and ground state.", "Few compounds of Pa have been made, so a missing competing phase is likelier than usual.", "A partly filled 5f shell has several states in r²SCAN, and a calculation can end in one that is up to 0.1 eV per atom above the lowest, with another gap and another ranking of the magnetic orders.", "r²SCAN puts the filled 5f levels of protactinium too high and the empty ones too low, so the real gap may be much wider than r²SCAN's, as it was by 1.5 to 2 eV in our tests of three dioxides.", "With spin–orbit coupling a gap in r²SCAN is usually too narrow, so it needn't be nearer the real one than the gap without.", "r²SCAN can choose the wrong magnetic order, or give one to a crystal that really has none."], "caution": "Some of these results are doubtful; see the notes after them.", "structure": {"cell": {"a": 6.698, "c": 11.57}, "sites": [["Cs", "2b", 0, 0, 0], ["K", "2c", "1/3", "2/3", 0.25], ["Pa", "2d", "2/3", "1/3", 0.25], ["F", "12i", 0.05, 0.3976, 0.6472]], "relaxed_in": "r²SCAN", "starting_structure": "a calculated one from the Alexandria database"}, "values": {"electron_mass_mₑ": 0.8, "electron_masses_by_direction_mₑ": {"in the ab plane": 0.85, "along c": 0.73}, "electron_density_of_states_mass_mₑ": 0.52, "effective_density_of_conduction_states_at_300_K_per_cm3": 9.4e+18, "conduction_bottom_at": "Γ", "distance_to_the_next_conduction_band_of_its_spin_eV": 0.2, "distance_to_the_conduction_bottom_of_the_other_spin_eV": 0.05, "hole_mass_mₑ": "over 50", "hole_masses_by_direction_mₑ": {"in the ab plane": "over 50", "along c": "over 50"}, "hole_density_of_states_mass_mₑ": 28, "effective_density_of_valence_states_at_300_K_per_cm3": 3.8e+21, "valence_top_at": "Γ", "distance_to_the_next_valence_band_of_its_spin_eV": 0.0, "distance_to_the_valence_top_of_the_other_spin_eV": "over 3"}, "ground_state": {"method": "r²SCAN", "program": "dft", "energy_above_hull_meV_per_atom": 57, "magnetic_order": "ferromagnetic", "kind_of_order_is_decided_in_this_method": false}, "notes_on_the_results": {"notes": ["Holes, whose edge lies at Γ: 3200 mₑ in the ab plane and 6000 along c, with a harmonic mean of 3800. Their density-of-states mass, that of one band with both spins which would hold as many carriers as all their valleys do, is 28.5 mₑ. Two bands of one spin meet at the edge, to within 5 meV. The other spin's edge lies about 5.50 eV lower.", "The gap of these bands, 1.60 eV, is well under HSE06's, 2.99, so their edges may be other states than the real ones, or have other shapes.", "The remaining notes are on the crystal's structure and ground state.", "The ground state's moments on protactinium are the spins alone, without the orbital moments that spin–orbit coupling brings. The real moments on protactinium, and their order, may be quite different, or they may vanish.", "The magnetic order is undecided, since the lowest states are too close to rank with confidence."]}, "run_times": {"this_property": ["r²SCAN single point with band energies, 6 runs (18 atoms, 144 k-points, spin-polarised): from 15 s (bands at 1 k-point) to 4.9 min (bands at 320 k-points) on 16 vCPUs (Intel Xeon), summing to 8.1 min.", "BoltzTraP2, band interpolation and Boltzmann transport (18 atoms, 21 bands, 87 irreducible k-points): 7 s on 4 vCPUs (AMD EPYC).", "Together these used 2.2 vCPU-hours."]}}